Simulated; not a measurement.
{"formula": "LiPaCSe", "space_group": "R-3m", "property": "relaxed structure and formation energy", "method": {"name": "r²SCAN", "program": "dft", "known_error": "On compounds of Pa to Cm in our tests, with or without rVV10, it missed over 50 measured formation enthalpies by 0.07 to 0.08 eV per atom and 147 volumes by 2.2% on average. Its competing phases and elements may have used any of our builds. Put on one zero, their energies agreed within 0.13 meV per atom in nine of ten, but about one magnetic run in fifty ended in another state."}, "notes": ["A learned potential took the relaxation's first steps, and DFT finished it. No distortion of lower symmetry was looked for, except any that an order of spins or orbitals brings, so the crystal may be unstable against one.", "The values with spin–orbit coupling rest on a further run, with no atom moved. All the others leave it out. With Pa to Cm we haven't tested the coupling's effect on the formation energy against measurement, and it can differ much between functionals and between programs.", "The hull is built from a list of measured and predicted phases of these elements, in the same method. Most of those were relaxed by a learned potential and then loosely by DFT, which in a few left the potential's cell as it was.", "In our tests the cohesive energies of Th to Cm missed by up to 1 eV per atom.", "Our list of phases has no other structure of this formula, so none was compared.", "Few compounds of Pa have been made, so a missing competing phase is likelier than usual.", "Protactinium has no stable isotope, so this crystal is radioactive."], "caution": "Some of these results are doubtful; see the notes after them.", "structure": {"cell": {"a": 3.994, "c": 31.374}, "sites": [["Li", "6c", 0, 0, 0.195], ["Pa", "6c", 0, 0, 0.3785], ["C", "6c", 0, 0, 0.3048], ["Se", "6c", 0, 0, 0.111]], "relaxed_in": "r²SCAN", "before_relaxation": {"source": "a calculated one from the Alexandria database", "space_group": "R-3m", "cell": {"a": 4.006, "c": 31.389}, "sites": [["Li", "6c", 0, 0, 0.1951], ["Pa", "6c", 0, 0, 0.3785], ["C", "6c", 0, 0, 0.3048], ["Se", "6c", 0, 0, 0.1107]]}}, "values": {"formation_energy_eV_per_atom": -1.132, "energy_above_hull_meV_per_atom": 7, "cohesive_energy_eV_per_atom": 5.66, "band_gap_eV": 0.58, "gap_is_direct": false, "least_direct_gap_eV": 0.9, "density_g_per_cm3": 7.56, "volume_Å3_per_atom": 18.06, "magnetic_order": "none", "formation_energy_with_spin_orbit_eV_per_atom": -1.147, "band_gap_with_spin_orbit_eV": 0.55, "least_direct_gap_with_spin_orbit_eV": 0.86, "dimensions_of_bonding": 3, "is_polar": false, "nearest_neighbours_Å": {"Pa–C": 2.31, "Li–Se": 2.46}, "neighbours": {"Li": "4 Se (3 at 2.46 and 1 at 2.63 Å) [LiSe₄ tetrahedron]", "Pa": "4 C (1 at 2.31 and 3 at 2.36 Å) and 3 Se at 3.10 Å", "C": "4 Pa (1 at 2.31 and 3 at 2.36 Å)", "Se": "4 Li (3 at 2.46 and 1 at 2.63 Å) and 3 Pa at 3.10 Å"}, "shortest_distances_of_other_pairs_Å": {"Li–Li": 2.91, "Pa–Pa": 3.65, "Li–Pa": 3.72}, "lowest_mixture_of_other_formulas": [{"formula": "Pa2C2Se", "space_group": "C2/c", "share_of_atoms": 0.625, "formation_energy_eV_per_atom": -0.964, "structure_is_by_analogy": true}, {"formula": "Li2Se", "space_group": "Fm-3m", "share_of_atoms": 0.375, "formation_energy_eV_per_atom": -1.429, "structure_is_from": "the Materials Project"}], "energy_above_that_mixture_meV_per_atom": 7}, "notes_on_the_results": {"notes": ["With a gap as narrow as this crystal's, r²SCAN can put the wrong valley lowest, as it does in Ge.", "Through its 4 Se, Li shares edges with 3 Li and 3 Pa, and corners with 6 Li (Li–Se–Li 109°) and 6 Pa. Through its 4 C and 3 Se, Pa shares edges with 3 Li and 9 Pa, and corners with 6 Li.", "The formation energy is relative to bcc Li, tetragonal Pa, graphite and trigonal Se.", "The relaxed crystal is itself among the listed phases, one from Alexandria.", "No moments survive from a start with parallel spins.", "The band gap is indirect, from a point near k = (0.33, 0.33, 0.25) to Γ. The least direct gap lies at a point near k = (0.33, 0.33, 0). Here k is in the reciprocal axes of the conventional cell.", "At its size, the gap in r²SCAN is typically 20 to 40% too narrow, by our tests, and can be under half the real one."]}, "run_times": {"relaxation_and_ground_state": ["The learned potential PET-MAD, first guess at the structure, which DFT may not use (8 atoms): 10 s on 4 vCPUs (AMD EPYC).", "r²SCAN single point, 4 runs (8 atoms): from 6 s (100 k-points) to 15 s (392 k-points) on 4 vCPUs, summing to 40 s.", "r²SCAN relaxation (8 atoms, 169 k-points, 8 steps): 14 s on 4 vCPUs (AMD EPYC).", "r²SCAN single point with band energies, 3 runs (8 atoms, 169 k-points): from 7 s (bands at 19 k-points) to 11 s (bands at 89 k-points) on 4 vCPUs, summing to 28 s.", "r²SCAN+SOC single point with band energies (8 atoms, 100 k-points, bands at 12 k-points): 17 s on 4 vCPUs (Intel Xeon).", "Together these used 7.3 vCPU-minutes."]}}